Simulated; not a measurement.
{"formula": "Li3SrMnN3", "space_group": "R-3", "property": "electric field gradients and quadrupole couplings", "method": {"name": "r²SCAN", "program": "dft", "known_error": "In our tests on 74 crystals, none a known magnet or with a U, 83 quadrupole couplings lay typically 10% from the measured ones, but small ones can be far off, and in four salts with nearly degenerate d orbitals Fe's Mössbauer splittings were mostly 1.6 to 3 times too large."}, "notes": ["The gradients are for atoms at rest. Vzz is the tensor's principal value of largest size. A coupling is the size of eQVzz/h, for the isotope's tabulated quadrupole moment Q (Stone, IAEA, INDC(NDS)-0833, 2021).", "The gradients are those of the magnetic state, whose order, uneven filling of the orbitals or slight distortion can give a site a gradient or an asymmetry that the structure's symmetry forbids. Where it makes a site's atoms differ, the largest is given. An NQR line leaves out the hyperfine field of that order, which would split it.", "The remaining notes are on the crystal's structure and ground state.", "r²SCAN can choose the wrong magnetic order, or give one to a crystal that really has none."], "caution": "Some of these results are doubtful; see the notes after them.", "structure": {"cell": {"a": 5.822, "c": 18.981}, "sites": [["Li", "18f", 0.0256, 0.3933, 0.3691], ["Sr", "6c", 0, 0, 0.1625], ["Mn", "6c", 0, 0, 0.4335], ["N", "18f", 0.0052, 0.2945, 0.5903]], "relaxed_in": "r²SCAN", "starting_structure": "a measured one from the Crystallography Open Database"}, "values": {"sites": {"Li": {"Vzz_1e21_V_per_m2": 0.11, "asymmetry": 0.81, "isotope": "7Li", "quadrupole_coupling_size_MHz": 0.106, "highest_NQR_line_MHz": 0.059}, "Sr": {"Vzz_1e21_V_per_m2": -5.04, "asymmetry": 0.0, "isotope": "87Sr", "quadrupole_coupling_size_MHz": 37.2, "highest_NQR_line_MHz": 6.2}, "Mn": {"Vzz_1e21_V_per_m2": 0.65, "asymmetry": 0.0, "Vzz_axis": "along c", "isotope": "55Mn", "quadrupole_coupling_size_MHz": 5.16, "highest_NQR_line_MHz": 1.55}, "N": {"Vzz_1e21_V_per_m2": -1.06, "asymmetry": 0.47, "isotope": "14N", "quadrupole_coupling_size_MHz": 0.524, "highest_NQR_line_MHz": 0.455}}}, "ground_state": {"method": "r²SCAN", "program": "dft", "energy_above_hull_meV_per_atom": 0, "magnetic_order": "antiferromagnetic"}, "notes_on_the_results": {"notes": ["By Löwdin's projections, Mn's d orbitals hold 5.47 electrons, and dxy + dx²−y² − (dxz + dyz)/2 − dz² is −0.37, with z along the axis of Vzz. These counts move charge from anions to cations, so they compare only between sites with like neighbours, and to about 0.03 electron. A positive imbalance makes Vzz more positive, but uneven p orbitals, which aren't counted, often outweigh it.", "Where the asymmetry is near 1, Vzz's sign and axis say little.", "The remaining notes are on the crystal's structure and ground state.", "Without a U, the gap in r²SCAN of a compound with moments on an open d shell can be several times too narrow."]}, "run_times": {"this_property": ["r²SCAN single point with electric field gradients (16 atoms, 245 k-points, spin-polarised): 22 s on 16 vCPUs (AMD EPYC).", "r²SCAN single point (16 atoms, 245 k-points, spin-polarised): 28 s on 16 vCPUs (AMD EPYC).", "Together these used 13 vCPU-minutes."]}}